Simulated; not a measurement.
{"formula": "ZrCr2", "space_group": "Fd-3m", "property": "magnetic order and moments", "units": {"net spin moment": "μB per formula unit", "spin moment of Cr": "μB"}, "notes": ["An atom's calculated moment is the spin within a sphere whose radius is about 0.4 of its shortest bond. That isn't what is measured: in an ionic crystal it leaves out part of the ion's spin, a tenth in one test. So no difference from a measured moment is worked out.", "The measured volume is a single paper's, mostly at room temperature, and other papers' can differ from it by 1 or 2%.", "A ground state's magnetic order is among collinear orders.", "A ground state's net spin moment is of the spins alone.", "A ground state's spin moment of Cr is of the spin within an atomic sphere.", "A hybrid's magnetic order is among a few collinear orders from r²SCAN's search.", "The starting structure is a measured one from the Crystallography Open Database, with 6 atoms in the primitive cell.", "Each ground state has the lowest of a few collinear magnetic orders, which needn't be the real crystal's.", "A method without structure_from relaxed the crystal itself. Its time sums all of its runs on this crystal, with any search of magnetic orders. A method with structure_from starts from that ground state, whose runs its time leaves out, and so does one with relaxed_again_from, which then relaxes the crystal by its own method. Runs on elements and free atoms, which many crystals share, are mostly left out too. Machines differ, so like runs' times can differ severalfold. K-points are counted before symmetry."], "calculated": {"the local density approximation": [{"method": "LDA", "program": "our DFT code", "values": {"magnetic order": "none", "net spin moment": 0.0, "spin moment of Cr": 0.0}, "volume_above_measured_percent": -9.2, "vCPU_hours": 0.32, "longest_run": "Our DFT code, LDA single point (12 atoms, 256 k-points, spin-polarised, light settings): 50 s on 4 vCPUs (Intel Xeon)"}], "GGAs": [{"method": "BLYP", "program": "our DFT code", "values": {"magnetic order": "none", "net spin moment": 0.0, "spin moment of Cr": 0.0}, "volume_above_measured_percent": -0.2, "vCPU_hours": 0.47, "longest_run": "Our DFT code, BLYP single point (12 atoms, 216 k-points, spin-polarised, light settings): 79 s on 4 vCPUs (Intel Xeon)"}, {"method": "PBE", "program": "our DFT code", "values": {"magnetic order": "none", "net spin moment": 0.0, "spin moment of Cr": 0.0}, "volume_above_measured_percent": -3.3, "vCPU_hours": 0.48, "longest_run": "Our DFT code, PBE single point (12 atoms, 256 k-points, spin-polarised, light settings): 76 s on 4 vCPUs (Intel Xeon)"}, {"method": "PBEsol", "program": "our DFT code", "values": {"magnetic order": "none", "net spin moment": 0.0, "spin moment of Cr": 0.0}, "volume_above_measured_percent": -6.7, "vCPU_hours": 0.37, "longest_run": "Our DFT code, PBEsol single point (12 atoms, 256 k-points, spin-polarised, light settings): 62 s on 4 vCPUs (Intel Xeon)"}, {"method": "revPBE", "program": "our DFT code", "values": {"magnetic order": "none", "net spin moment": 0.0, "spin moment of Cr": 0.0}, "volume_above_measured_percent": -1.8, "vCPU_hours": 0.48, "longest_run": "Our DFT code, revPBE single point (12 atoms, 216 k-points, spin-polarised, light settings): 73 s on 4 vCPUs (Intel Xeon)"}, {"method": "RPBE", "program": "our DFT code", "values": {"magnetic order": "none", "net spin moment": 0.0, "spin moment of Cr": 0.0}, "volume_above_measured_percent": -1.2, "vCPU_hours": 0.51, "longest_run": "Our DFT code, RPBE single point (12 atoms, 216 k-points, spin-polarised, light settings): 69 s on 4 vCPUs (Intel Xeon)"}], "GGAs with dispersion forces": [{"method": "BEEF-vdW", "program": "VASP 6.6.1", "values": {"magnetic order": "none", "net spin moment": 0.0, "spin moment of Cr": 0.0}, "volume_above_measured_percent": -2.8}, {"method": "optB86b-vdW", "program": "VASP 6.6.1", "values": {"magnetic order": "none", "net spin moment": 0.0, "spin moment of Cr": 0.0}, "volume_above_measured_percent": -5.3}, {"method": "optB88-vdW", "program": "VASP 6.6.1", "values": {"magnetic order": "none", "net spin moment": 0.0, "spin moment of Cr": 0.0}, "volume_above_measured_percent": -4.2}, {"method": "PBE+D3", "program": "our DFT code", "values": {"magnetic order": "none", "net spin moment": 0.0, "spin moment of Cr": 0.0}, "volume_above_measured_percent": -6.2, "vCPU_hours": 0.39, "longest_run": "Our DFT code, PBE+D3 single point (12 atoms, 256 k-points, spin-polarised, light settings): 68 s on 4 vCPUs (Intel Xeon)"}, {"method": "rev-vdW-DF2", "program": "VASP 6.6.1", "values": {"magnetic order": "none", "net spin moment": 0.0, "spin moment of Cr": 0.0}, "volume_above_measured_percent": -5.1}, {"method": "revPBE+D3", "program": "our DFT code", "values": {"magnetic order": "none", "net spin moment": 0.0, "spin moment of Cr": 0.0}, "volume_above_measured_percent": -7.4, "vCPU_hours": 0.33, "longest_run": "Our DFT code, revPBE+D3 single point (12 atoms, 256 k-points, spin-polarised, light settings): 36 s on 4 vCPUs (Intel Xeon)"}, {"method": "rVV10", "program": "VASP 6.6.1", "values": {"magnetic order": "none", "net spin moment": 0.0, "spin moment of Cr": 0.0}, "volume_above_measured_percent": -1.9}, {"method": "vdW-DF-cx", "program": "VASP 6.6.1", "values": {"magnetic order": "none", "net spin moment": 0.0, "spin moment of Cr": 0.0}, "volume_above_measured_percent": -6.3}, {"method": "vdW-DF2", "program": "VASP 6.6.1", "values": {"magnetic order": "none", "net spin moment": 0.0, "spin moment of Cr": 0.0}, "volume_above_measured_percent": 1.6}, {"method": "vdW-DF3-opt2", "program": "VASP 6.6.1", "values": {"magnetic order": "none", "net spin moment": 0.0, "spin moment of Cr": 0.0}, "volume_above_measured_percent": -5.4}], "meta-GGAs": [{"method": "LAK", "program": "VASP 6.6.1", "qualified_as": {"net spin moment": "in its own antiferromagnetic order"}, "values": {"magnetic order": "antiferromagnetic", "net spin moment": 0.0, "spin moment of Cr": 3.09}, "volume_above_measured_percent": 16.2, "notes_on_the_results": {"notes": ["Its relaxed structure has space group I4_122."]}}, {"method": "MS2", "program": "VASP 6.6.1", "values": {"magnetic order": "none", "net spin moment": 0.0, "spin moment of Cr": 0.0}, "volume_above_measured_percent": -5.3}, {"method": "OFR2", "program": "VASP 6.6.1", "values": {"magnetic order": "none", "net spin moment": 0.0, "spin moment of Cr": 0.0}, "volume_above_measured_percent": -5.3}, {"method": "revTPSS", "program": "VASP 6.6.1", "values": {"magnetic order": "none", "net spin moment": 0.0, "spin moment of Cr": 0.0}, "volume_above_measured_percent": -5.7}, {"method": "r²SCAN", "program": "our DFT code", "qualified_as": {"net spin moment": "in its own antiferromagnetic order"}, "notes": ["In our tests r²SCAN made most magnetic metals' net moments too large, a few by over half. A weak moment can be several times too large, and even a large one may not be real."], "values": {"magnetic order": "antiferromagnetic", "net spin moment": 0.0, "spin moment of Cr": 2.65}, "volume_above_measured_percent": 6.7, "vCPU_hours": 2.2, "longest_run": "Our DFT code, r²SCAN single point (12 atoms, 256 k-points, spin-polarised, light settings): 7.4 min on 4 vCPUs (Intel Xeon)"}, {"method": "r²SCAN", "program": "VASP 6.6.1", "qualified_as": {"net spin moment": "in its own antiferromagnetic order"}, "notes": ["In our tests r²SCAN made most magnetic metals' net moments too large, a few by over half. A weak moment can be several times too large, and even a large one may not be real."], "values": {"magnetic order": "antiferromagnetic", "net spin moment": 0.0, "spin moment of Cr": 2.66}, "volume_above_measured_percent": 6.9}, {"method": "r²SCAN+D3", "program": "our DFT code", "qualified_as": {"net spin moment": "in its own antiferromagnetic order"}, "notes": ["In our tests, without D3, r²SCAN made most magnetic metals' net moments too large, a few by over half. A weak moment can be several times too large, and even a large one may not be real."], "values": {"magnetic order": "antiferromagnetic", "net spin moment": 0.0, "spin moment of Cr": 2.34}, "volume_above_measured_percent": 2.8, "vCPU_hours": 1.7, "longest_run": "Our DFT code, r²SCAN+D3 single point (12 atoms, 256 k-points, spin-polarised, light settings): 3.7 min on 4 vCPUs (Intel Xeon)"}, {"method": "r²SCAN+D4", "program": "our DFT code", "qualified_as": {"net spin moment": "in its own antiferromagnetic order"}, "notes": ["In our tests, without D4, r²SCAN made most magnetic metals' net moments too large, a few by over half. A weak moment can be several times too large, and even a large one may not be real."], "values": {"magnetic order": "antiferromagnetic", "net spin moment": 0.0, "spin moment of Cr": 2.46}, "volume_above_measured_percent": 4.7, "vCPU_hours": 1.9, "longest_run": "Our DFT code, r²SCAN+D4 single point (12 atoms, 256 k-points, spin-polarised, light settings): 7.6 min on 4 vCPUs (Intel Xeon)"}, {"method": "r²SCAN+rVV10", "program": "our DFT code", "qualified_as": {"net spin moment": "in its own antiferromagnetic order"}, "notes": ["In our tests, without rVV10, r²SCAN made most magnetic metals' net moments too large, a few by over half. A weak moment can be several times too large, and even a large one may not be real."], "values": {"magnetic order": "antiferromagnetic", "net spin moment": 0.0, "spin moment of Cr": 2.4}, "volume_above_measured_percent": 3.9, "vCPU_hours": 1.7, "longest_run": "Our DFT code, r²SCAN+rVV10 single point (12 atoms, 216 k-points, spin-polarised, light settings): 2.2 min on 4 vCPUs (Intel Xeon)"}, {"method": "SCAN", "program": "VASP 6.6.1", "qualified_as": {"net spin moment": "in its own antiferromagnetic order"}, "caution": "Some of these results are doubtful; see the notes after them.", "values": {"magnetic order": "antiferromagnetic", "net spin moment": 0.0, "spin moment of Cr": 2.57}, "volume_above_measured_percent": 4.9, "notes_on_the_results": {"notes": ["The order that is lowest in the list has no final run to set against this one, so the pattern of the opposed spins is in doubt."]}}], "hybrid functionals": [{"method": "B3LYP", "program": "our DFT code", "qualified_as": {"magnetic order": "its energy against the other sort of order wasn't established", "net spin moment": "in its own antiferromagnetic order"}, "values": {"magnetic order": "antiferromagnetic", "net spin moment": 0.0, "spin moment of Cr": 3.25}, "volume_above_measured_percent": 15.3, "vCPU_hours": 11, "longest_run": "Our DFT code, B3LYP relaxation (6 atoms, 5×5×5 k-mesh, spin-polarised, 5 steps): 22 min on 16 vCPUs (Intel Xeon)"}, {"method": "HSE06", "program": "our DFT code", "qualified_as": {"magnetic order": "its energy against the other sort of order wasn't established", "net spin moment": "in its own antiferromagnetic order"}, "values": {"magnetic order": "antiferromagnetic", "net spin moment": 0.0, "spin moment of Cr": 3.43}, "volume_above_measured_percent": 15.5, "vCPU_hours": 6.4, "longest_run": "Our DFT code, HSE06 relaxation (6 atoms, 5×5×5 k-mesh, spin-polarised, 5 steps): 12 min on 16 vCPUs (AMD EPYC)"}, {"method": "HSE06+D3", "program": "our DFT code", "qualified_as": {"magnetic order": "its energy against the other sort of order wasn't established", "net spin moment": "in its own antiferromagnetic order"}, "values": {"magnetic order": "antiferromagnetic", "net spin moment": 0.0, "spin moment of Cr": 3.33}, "volume_above_measured_percent": 10.4, "vCPU_hours": 8.8, "longest_run": "Our DFT code, HSE06+D3 relaxation (12 atoms, 64 k-points, spin-polarised, 5 steps): 13 min on 16 vCPUs (AMD EPYC)", "notes_on_the_results": {"notes": ["Its relaxed structure has space group I4_122."]}}, {"method": "HSEsol", "program": "our DFT code", "qualified_as": {"magnetic order": "its energy against the other sort of order wasn't established", "net spin moment": "in its own antiferromagnetic order"}, "values": {"magnetic order": "antiferromagnetic", "net spin moment": 0.0, "spin moment of Cr": 3.29}, "volume_above_measured_percent": 10.7, "vCPU_hours": 5.9, "longest_run": "Our DFT code, HSEsol relaxation (6 atoms, 5×5×5 k-mesh, spin-polarised, 5 steps): 10 min on 16 vCPUs (Intel Xeon)"}, {"method": "PBE0", "program": "our DFT code", "qualified_as": {"magnetic order": "its energy against the other sort of order wasn't established", "net spin moment": "in its own antiferromagnetic order"}, "values": {"magnetic order": "antiferromagnetic", "net spin moment": 0.0, "spin moment of Cr": 3.42}, "volume_above_measured_percent": 15.2, "vCPU_hours": 4.9, "longest_run": "Our DFT code, r²SCAN single point (12 atoms, 256 k-points, spin-polarised, light settings): 7.4 min on 4 vCPUs (Intel Xeon)"}, {"method": "r²SCAN0", "program": "our DFT code", "qualified_as": {"magnetic order": "its energy against the other sort of order wasn't established"}, "values": {"magnetic order": "ferrimagnetic", "net spin moment": 0.18, "spin moment of Cr": 3.69}, "volume_above_measured_percent": 19.9, "vCPU_hours": 6.5, "longest_run": "Our DFT code, r²SCAN0 relaxation (6 atoms, 5×5×5 k-mesh, spin-polarised, 7 steps): 12 min on 16 vCPUs (AMD EPYC)", "notes_on_the_results": {"notes": ["Its relaxed structure has space group Imma."]}}, {"method": "r²SCANh", "program": "our DFT code", "qualified_as": {"magnetic order": "its energy against the other sort of order wasn't established"}, "values": {"magnetic order": "ferrimagnetic", "net spin moment": 0.11, "spin moment of Cr": 3.27}, "volume_above_measured_percent": 13.4, "vCPU_hours": 6.3, "longest_run": "Our DFT code, r²SCANh relaxation (6 atoms, 5×5×5 k-mesh, spin-polarised, 7 steps): 12 min on 16 vCPUs (Intel Xeon)"}]}, "without_a_value": [{"methods": ["AM05 in VASP"], "why": "It gave no result. The electrons did not reach self-consistency."}, {"methods": ["PBE+U in our DFT code"], "why": "Our set-up doesn't run it: PBE+U's Hubbard U and elements' energies were fitted to oxides, and don't hold in an alloy."}], "notes_on_the_results": {"notes_on_several_methods": [{"methods": ["r²SCAN", "SCAN", "B3LYP", "HSE06", "HSEsol", "PBE0"], "note": "Its relaxed structure has space group I4_1/amd."}, {"methods": ["r²SCAN+D3", "r²SCAN+D4", "r²SCAN+rVV10", "r²SCANh"], "note": "Its relaxed structure has space group I4_1/amd, to within 0.1 Å."}]}}